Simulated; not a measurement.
{"formula": "Zr5RuRh4", "space_group": "P4/mmm", "property": "optical response and colour of a metal", "method": {"name": "r²SCAN", "program": "dft", "known_error": "In our tests on 21 metals, its reflectance near 633 nm missed the measured one by 4 percentage points in the median, but by 19 to 28 in copper, TiN and AuAl₂, and in an earlier test by 38 in VN."}, "notes": ["The spectrum is that of independent particles, without local fields or spin–orbit coupling. The free electrons' damping isn't calculated, but taken as 0.1 eV. The transitions between bands are smeared by 0.1 eV, and their lifetimes, which would smooth peaks and dips, are left out.", "A reflectance is a flat surface's at normal incidence, and the colour is that of its mirror reflection in daylight. They and ε are means over polarisations. The film is free-standing and has that mean ε, and the sunlight is AM1.5G. The sphere is far smaller than the wavelength, and a value for a range is a mean over photon energy. The dip is the lowest clear local minimum from 390 to 750 nm, and its place is only rough.", "The lowest plasmon is taken as the first energy at which ε₁ rises through zero with an ε₂ under 2, or under 5 if that zero is sharp. The strongest peak of energy loss can lie far higher. Over 8 eV ε₁ often grazes zero, so the plasmon can be many eV wide, and another zero could have counted. Its energy hasn't been tested against measurement."], "values": {"unscreened_plasma_energy_of_free_electrons_eV": 5.56, "least_unscreened_plasma_energy_over_polarisations_eV": 5.32, "polarisation_of_plasmon_and_onset": "none, as they are those of the mean ε", "lowest_plasmon_eV": 11.4, "interband_onset_eV": null, "reflectance_percent": {"450 nm": 39, "550 nm": 40, "633 nm": 48, "650 nm": 49}, "permittivity_at_633_nm": {"ε1": -1.4, "ε2": 12}, "dip_in_reflectance": {"wavelength_nm": 490, "reflectance_percent": 36}, "interband_ε2": {"0.5 eV": 62, "0.75 eV": 34, "1 eV": 23, "1.25 eV": 18, "1.5 eV": 13, "2 eV": 12, "3 eV": 13, "5 eV": 12}, "plasmonic_quality_−ε1/ε2_at_633_nm": 0.11, "colour_CIELAB": {"L*": 70, "a*": 6, "b*": 4, "C*": 7}, "sunlight_absorbed_by_an_opaque_piece_percent": 41, "daylight_through_a_10_nm_film_percent": 38, "width_of_hyperbolic_range_eV": 0.0, "absorption_of_a_small_sphere_in_water_um2_per_um3": {"400 to 700 nm": 16, "700 to 1350 nm": 6.7}, "mean_interband_ε2_from_800_to_2500_nm": 27}, "structure": {"cell": {"a": 3.254, "c": 16.61}, "sites": [["Zr", "1a", 0, 0, 0], ["Zr", "2g", 0, 0, 0.2006], ["Zr", "2g", 0, 0, 0.4013], ["Ru", "1d", 0.5, 0.5, 0.5], ["Rh", "2h", 0.5, 0.5, 0.1012], ["Rh", "2h", 0.5, 0.5, 0.3017]], "relaxed_in": "r²SCAN", "starting_structure": "a calculated one from the Alexandria database"}, "ground_state": {"method": "r²SCAN", "program": "dft", "energy_above_hull_meV_per_atom": 62, "magnetic_order": "none"}, "notes_on_the_results": {"notes": ["The free electrons' plasma energy is 5.56 eV (5.7 across c and 5.3 along c). The mean ε₁ first rises through zero at 2.10 eV, but with an ε₂ of 11 that is too damped to count as a plasmon. The lowest zero that is sharp, or has little loss, is the plasmon at 11.40 eV.", "Up to 8 eV, the mean ε₂ of the transitions between bands has a local peak of 22 at 3.8 eV. It is already over 1 at 0.3 eV, the lowest energy that is looked at, so no onset is given. A clear window, in which it stays under 1 just above the plasmon, is looked for only where the plasmon lies under 5 eV.", "At 633 nm, depending on the polarisation, it reflects 49% across c and 47% along c, a contrast of 2 points.", "Between 0.5 and 5 eV, a small sphere of it in water absorbs with its most prominent peak at 2.23 eV, where its cross-section for each volume is 18 μm² per μm³ and ε is 1.6 + 8.8i for the polarisation that absorbs most. By 5 eV that cross-section has risen further, to 43. The sphere's plasmon needs ε₁ near −3.5 and a small ε₂."]}, "run_times": {"this_property": ["r²SCAN single point with independent-particle optics (10 atoms, 507 k-points, 178 bands, k·p interpolation between the k-points): 3.3 min on 4 vCPUs (Intel Xeon)."]}}